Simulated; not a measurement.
{"formula": "MgGeO3", "space_group": "C2/c", "property": "phonon spectrum", "method": {"name": "harmonic phonons by finite displacements in r²SCAN", "program": "The DFT code for the forces and phonopy 4.13 for the interpolation, with our own scripts for the force constants and sums", "known_error": "In our tests of r²SCAN on insulators without moments, the highest optical frequency at Γ, without any longitudinal shift, was typically 1.3% from the measured one (91 crystals) and the entropy at 298 K 1.2% (62), with nine in ten within about 6 and 4%, but one soft polar mode was 30% too low."}, "notes": ["The force constants are from frozen waves at 6 distinct wavevectors, on a superlattice that is at least 10 Å across.", "The LO–TO splitting is from Born charges and ε∞ found by perturbation theory with r²SCAN.", "The optical frequencies at Γ are without the shift of the longitudinal modes.", "The sums over the modes are given whether or not the crystal survives to each temperature, and leave out anharmonicity and thermal expansion.", "An instability between the calculated wavevectors could be missed, as could a weak one to a uniform strain.", "The Debye temperature is that of a Debye spectrum with the same mean frequency, and can lie far from the usual one, which rests on the sound waves.", "The dispersion's lines are in the reciprocal axes of the conventional cell, and run from Γ up to the wave that doubles the primitive cell. A point with * is interpolated, which is least sure for the lowest branches, and can make a real mode imaginary. At ζ = 0 the longitudinal modes have their shift for that direction.", "Wavevectors q are in the reciprocal axes of the conventional cell.", "The remaining notes are on the crystal's structure and ground state.", "The gap in r²SCAN is typically 20 to 30% too narrow, by our tests."], "structure": {"cell": {"a": 9.604, "b": 8.931, "c": 5.163, "beta": 100.84}, "sites": [["Mg", "4e", 0, 0.0926, 0.25], ["Mg", "4e", 0, 0.7305, 0.25], ["Ge", "8f", 0.1997, 0.4052, 0.29], ["O", "8f", 0.116, 0.0904, 0.6309], ["O", "8f", 0.1172, 0.2566, 0.1182], ["O", "8f", 0.1389, 0.4302, 0.5981]], "relaxed_in": "r²SCAN", "starting_structure": "a measured one from the Crystallography Open Database"}, "values": {"has_imaginary_modes": false, "highest_frequency_cm-1": 908, "optical_frequencies_at_gamma_cm-1": [120, 121, 172, 187, 191, 196, 203, 204, 213, 217, 225, 251, 265, 274, 275, 280, 285, 286, 294, 296, 329, 332, 336, 340, 345, 347, 359, 380, 394, 403, 404, 411, 413, 418, 428, 440, 464, 469, 469, 475, 487, 550, 574, 590, 599, 689, 690, 720, 725, 752, 785, 787, 806, 843, 851, 852, 858], "highest_longitudinal_frequency_at_gamma_cm-1": 900, "frequencies_at_zone_boundary_cm-1": {"q = (1/2, 1/2, 0)": [83, 86, 100, 105, 142, 163, 171, 190, 195, 203, 204, 222, 230, 243, 243, 251, 252, 268, 271, 282, 299, 300, 302, 316, 328, 340, 343, 347, 357, 371, 386, 388, 407, 413, 416, 422, 429, 430, 454, 458, 472, 478, 485, 494, 557, 577, 587, 610, 688, 690, 728, 733, 778, 792, 805, 806, 836, 846, 858, 899], "q = (1, 0, 0)": [98, 113, 115, 120, 132, 153, 184, 198, 198, 205, 205, 214, 215, 227, 231, 241, 253, 266, 267, 286, 295, 301, 301, 330, 331, 336, 352, 354, 364, 366, 378, 393, 396, 403, 417, 424, 429, 435, 454, 460, 472, 478, 492, 494, 551, 576, 579, 616, 687, 690, 728, 759, 769, 779, 792, 826, 835, 840, 847, 908], "q = (0, 0, 1/2)": [117, 117, 139, 139, 145, 145, 175, 175, 196, 196, 211, 211, 234, 234, 245, 245, 257, 257, 262, 262, 279, 279, 306, 306, 327, 327, 346, 346, 354, 354, 384, 384, 386, 386, 424, 424, 433, 433, 452, 452, 480, 480, 523, 523, 581, 581, 593, 593, 708, 708, 732, 732, 782, 782, 806, 806, 842, 842, 863, 863], "q = (1/2, 1/2, 1/2)": [127, 133, 139, 149, 155, 156, 158, 186, 197, 202, 208, 217, 220, 229, 232, 252, 252, 255, 273, 279, 285, 286, 288, 319, 319, 334, 341, 351, 363, 364, 372, 374, 383, 385, 407, 416, 423, 443, 463, 468, 472, 485, 498, 528, 571, 581, 597, 606, 707, 711, 732, 732, 776, 781, 799, 804, 842, 848, 858, 870], "q = (1, 0, 1/2)": [130, 130, 143, 143, 168, 168, 172, 172, 196, 196, 211, 211, 222, 222, 233, 233, 260, 260, 271, 271, 298, 298, 312, 312, 329, 329, 346, 346, 357, 357, 373, 373, 391, 391, 399, 399, 439, 439, 454, 454, 475, 475, 515, 515, 573, 573, 608, 608, 709, 709, 730, 730, 771, 771, 809, 809, 845, 845, 863, 863]}, "dispersion_cm-1": {"(ζ, 0, 0)": {"ζ = 0": [0, 0, 0, 120, 121, 172, 187, 191, 196, 204, 205, 213, 217, 229, 251, 265, 274, 280, 285, 285, 294, 295, 322, 329, 332, 336, 345, 347, 349, 359, 394, 395, 403, 404, 411, 413, 428, 436, 440, 464, 469, 475, 486, 487, 568, 574, 590, 599, 689, 690, 720, 725, 785, 787, 806, 829, 843, 851, 858, 886], "ζ = 1/2*": [67, 71, 108, 126, 131, 156, 166, 193, 196, 198, 202, 206, 230, 242, 242, 258, 262, 263, 283, 286, 291, 299, 321, 326, 333, 335, 337, 353, 365, 365, 380, 385, 401, 411, 412, 424, 428, 436, 451, 451, 470, 475, 487, 491, 564, 576, 581, 610, 688, 690, 727, 735, 778, 792, 796, 827, 839, 845, 851, 899], "ζ = 1": [98, 113, 115, 120, 132, 153, 184, 198, 198, 205, 205, 214, 215, 227, 231, 241, 253, 266, 267, 286, 295, 301, 301, 330, 331, 336, 352, 354, 364, 366, 378, 393, 396, 403, 417, 424, 429, 435, 454, 460, 472, 478, 492, 494, 551, 576, 579, 616, 687, 690, 728, 759, 769, 779, 792, 826, 835, 840, 847, 908]}, "(0, ζ, 0)": {"ζ = 0": [0, 0, 0, 120, 121, 172, 187, 191, 196, 203, 205, 213, 217, 225, 262, 265, 275, 276, 280, 285, 285, 294, 296, 329, 334, 336, 340, 347, 347, 359, 380, 403, 404, 411, 413, 418, 421, 440, 464, 469, 469, 472, 487, 526, 550, 574, 590, 612, 689, 690, 720, 752, 766, 785, 790, 806, 843, 851, 852, 900], "ζ = 1/2*": [63, 86, 108, 119, 125, 165, 172, 183, 202, 202, 214, 216, 218, 239, 245, 257, 257, 262, 274, 283, 291, 297, 306, 320, 327, 338, 344, 346, 360, 367, 384, 389, 398, 412, 415, 424, 427, 438, 458, 462, 470, 481, 484, 509, 548, 578, 586, 614, 688, 690, 723, 757, 762, 785, 791, 815, 837, 847, 852, 904], "ζ = 1": [98, 113, 115, 120, 132, 153, 184, 198, 198, 205, 205, 214, 215, 227, 231, 241, 253, 266, 267, 286, 295, 301, 301, 330, 331, 336, 352, 354, 364, 366, 378, 393, 396, 403, 417, 424, 429, 435, 454, 460, 472, 478, 492, 494, 551, 576, 579, 616, 687, 690, 728, 759, 769, 779, 792, 826, 835, 840, 847, 908]}, "(0, 0, ζ)": {"ζ = 0": [0, 0, 0, 120, 121, 172, 187, 191, 196, 204, 205, 213, 217, 226, 251, 265, 274, 278, 280, 285, 285, 294, 299, 329, 332, 336, 342, 345, 347, 359, 380, 394, 403, 404, 411, 417, 428, 440, 448, 464, 469, 475, 487, 511, 574, 590, 590, 599, 689, 720, 725, 734, 785, 787, 793, 806, 843, 851, 858, 880], "ζ = 1/4*": [67, 70, 120, 129, 135, 168, 169, 183, 196, 199, 204, 213, 213, 228, 250, 252, 257, 266, 275, 281, 286, 294, 307, 309, 320, 326, 342, 357, 365, 374, 386, 386, 394, 397, 408, 410, 415, 445, 446, 460, 477, 478, 504, 522, 574, 588, 589, 598, 696, 715, 729, 733, 782, 788, 794, 808, 844, 848, 857, 875], "ζ = 1/2": [117, 117, 139, 139, 145, 145, 175, 175, 196, 196, 211, 211, 234, 234, 245, 245, 257, 257, 262, 262, 279, 279, 306, 306, 327, 327, 346, 346, 354, 354, 384, 384, 386, 386, 424, 424, 433, 433, 452, 452, 480, 480, 523, 523, 581, 581, 593, 593, 708, 708, 732, 732, 782, 782, 806, 806, 842, 842, 863, 863]}}, "density_of_states": {"bin_width_cm-1": 50, "percent_of_modes": [0, 2, 6, 8, 10, 11, 8, 10, 9, 7, 2, 5, 2, 2, 5, 5, 6, 3, 0]}, "mean_frequency_cm-1": 419, "mean_frequency_by_element_cm-1": {"Mg": 324, "Ge": 300, "O": 491}, "debye_temperature_of_the_mean_frequency_K": 804, "widest_gap_cm-1": 70, "branch_groups": [{"branches": 44, "range_cm-1": [0, 533], "kinetic_energy_percent": {"O": 50, "Mg": 27, "Ge": 23}}, {"branches": 4, "range_cm-1": [548, 617], "kinetic_energy_percent": {"O": 82, "Ge": 16}}, {"branches": 12, "range_cm-1": [687, 908], "kinetic_energy_percent": {"O": 88, "Ge": 11}}], "zero_point_energy_meV_per_atom": 78.0, "vibrational_free_energy_meV_per_atom": {"50 K": 78, "100 K": 77, "200 K": 71, "298 K": 58, "600 K": -15, "1000 K": -165}, "vibrational_entropy_J_per_K_mol_atoms": {"50 K": 0.5, "100 K": 2.8, "200 K": 9.4, "298 K": 15.6, "600 K": 29.9, "1000 K": 41.9}, "isochoric_heat_capacity_J_per_K_mol_atoms": {"50 K": 1.4, "100 K": 5.8, "200 K": 13.4, "298 K": 17.7, "600 K": 22.6, "1000 K": 24.0}, "isochoric_specific_heat_at_298_K_J_per_g_K": 0.611, "mean_on_site_force_constant_N_per_m": {"Mg": 168, "Ge": 584, "O": 274}, "rms_displacement_along_one_axis_at_298_K_Å": {"Mg": 0.073, "Ge": 0.061, "O": 0.075}, "rms_displacement_along_one_axis_at_0_K_Å": {"Mg": 0.05, "Ge": 0.034, "O": 0.053}, "rms_displacement_by_axis_at_298_K_Å": {"Mg": {"a": 0.078, "b": 0.073, "c": 0.069}, "Ge": {"a": 0.06, "b": 0.064, "c": 0.06}, "O": {"a": 0.076, "b": 0.076, "c": 0.073}}}, "measured": ["Measured: highest zone-centre phonon 859 cm⁻¹ (powder, micro-Raman spectroscopy).", "Measured on MgGeO3 (phase not stated): standard entropy 70.5 J/(mol K) (298 K).", "Measured on MgGeO3 (phase not stated): standard entropy 70.5 J/(mol K), or 14.1 J/(K·mol of atoms) (298 K)."], "ground_state": {"method": "r²SCAN", "program": "dft", "energy_above_hull_meV_per_atom": 0, "magnetic_order": "none"}, "notes_on_the_results": {"notes": ["The zone's boundary is listed only where a wave doubles the cell. The softest mode there has 59% of its kinetic energy on Ge, 25% on O and 15% on Mg. Ge moves furthest."]}, "run_times": {"this_property": ["r²SCAN single point (20 atoms, 96 k-points): 18 s on 4 vCPUs (AMD EPYC).", "r²SCAN single point, 138 runs: from 9 s (20 atoms, 96 k-points) to 42 s (40 atoms, 48 k-points) on 16 vCPUs, summing to 48 min.", "r²SCAN DFPT permittivity and Born charges with their ground state (20 atoms, 48 k-points, further k-points of its own for the field's response): 17 s on 16 vCPUs (AMD EPYC).", "phonopy, phonon spectrum and thermal properties from given force constants (20 atoms): 6 s on 4 vCPUs (AMD EPYC).", "phonopy, phonon density of states from given force constants (20 atoms): 3 s on 4 vCPUs (AMD EPYC).", "phonopy, phonon dispersion from given force constants (20 atoms): 2 s on 4 vCPUs (AMD EPYC).", "Together these used 13 vCPU-hours."]}}